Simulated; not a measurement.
{"formula": "ScPdAs", "space_group": "P-62m", "property": "electric field gradients and quadrupole couplings", "method": {"name": "r²SCAN", "program": "dft", "known_error": "In our tests on 74 crystals, 83 quadrupole couplings of various elements lay typically 10% from the measured ones, and within 25% four times in five, though small ones can be far off."}, "notes": ["The gradients are for atoms at rest. Vzz is the tensor's principal value of largest size. A coupling is the size of eQVzz/h, for the isotope's tabulated quadrupole moment Q (Stone, IAEA, INDC(NDS)-0833, 2021). A site's number counts its element's sites in the structure's order."], "caution": "Some of these results are doubtful; see the notes after them.", "structure": {"cell": {"a": 6.81, "c": 3.843}, "sites": [["Sc", "3f", 0.4043, 0, 0], ["Pd", "3g", 0.7345, 0, 0.5], ["As", "1a", 0, 0, 0], ["As", "2d", "1/3", "2/3", 0.5]], "relaxed_in": "r²SCAN", "starting_structure": "a calculated one from the Alexandria database"}, "values": {"sites": {"Sc": {"Vzz_1e21_V_per_m2": -0.99, "asymmetry": 0.95, "isotope": "45Sc", "quadrupole_coupling_size_MHz": 5.29, "highest_NQR_line_MHz": 1.02}, "Pd": {"Vzz_1e21_V_per_m2": null}, "As1": {"Vzz_1e21_V_per_m2": 7.7, "asymmetry": 0.0, "Vzz_axis": "along c", "isotope": "75As", "quadrupole_coupling_size_MHz": 57.9, "highest_NQR_line_MHz": 29.0}, "As2": {"Vzz_1e21_V_per_m2": -7.24, "asymmetry": 0.0, "Vzz_axis": "along c", "isotope": "75As", "quadrupole_coupling_size_MHz": 54.4, "highest_NQR_line_MHz": 27.2}}}, "ground_state": {"method": "r²SCAN", "program": "dft", "energy_above_hull_meV_per_atom": 12, "magnetic_order": "none"}, "notes_on_the_results": {"notes": ["In 10²¹ V/m², Vzz comes out as −3.26 (asymmetry 0.26) at Pd. That isn't given as a value, since it's what is left of large parts that cancel, on which our codes have disagreed.", "By Löwdin's projections, As1's p orbital along the axis of Vzz holds 1.27 electrons, and the two across it 1.35 each on average; As2's p orbital along the axis of Vzz holds 1.40 electrons, and the two across it 1.33 each on average. These counts move charge from anions to cations, so they compare only between sites with like neighbours, and to about 0.03 electron. In our tests an imbalance of under 0.2 electron followed the gradient poorly.", "At Sc, a coarser mesh of k-points may change the gradient by up to a quarter, or by 0.04 × 10²¹ V/m² where it is small.", "Where the asymmetry is near 1, Vzz's sign and axis say little.", "The remaining notes are on the crystal's structure and ground state.", "The crystal lies 12 meV per atom above another structure of this formula, one from OQMD in space group Pnma."]}, "run_times": {"this_property": ["r²SCAN single point with electric field gradients (9 atoms, 3,024 k-points): 29 s on 16 vCPUs (Intel Xeon).", "r²SCAN single point with electric field gradients (9 atoms, 1,700 k-points): 53 s on 4 vCPUs (Intel Xeon).", "r²SCAN single point (9 atoms, 832 k-points): 76 s on 4 vCPUs (Intel Xeon).", "Together these used 16 vCPU-minutes."]}}